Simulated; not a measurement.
{"formula": "CuMoO4", "space_group": "P2_1/c", "property": "magnetic ground state among collinear orders", "method": {"name": "r²SCAN+U (U = 3 eV on Cu and 2.7 eV on Mo)", "program": "dft", "known_error": "It can choose the wrong order, or give one to a crystal that really has none, and on three antiferromagnets of divalent Cu in our tests, r²SCAN with a U made the strongest coupling 1.3 to 1.9 times the measured one. Its competing phases and elements may have used any of our builds. Put on one zero, their energies agreed within 0.13 meV per atom in nine of ten, but about one magnetic run in fifty ended in another state."}, "notes": ["The moments are spins alone, and a site's is that within a sphere whose radius is about 0.4 of its atom's shortest bond.", "A label such as Cu1 counts that element's sites, in the structure's order.", "A real form can lie above another if it is made at high pressure or temperature. DFT can also misrank two forms, as r²SCAN puts rutile above anatase, and hcp Co above bcc.", "In our tests on ten oxides and oxychlorides of divalent Cu, the gap in r²SCAN with a U missed measured ones by 0.4 eV on average, and was from 1.0 too narrow to 0.4 too wide."], "caution": "Some of these results are doubtful; see the notes after them.", "structure": {"cell": {"a": 8.269, "b": 9.389, "c": 9.938, "beta": 125.74}, "sites": [["Cu", "4e", 0.0114, 0.0053, 0.1689], ["Cu", "4e", 0.4092, 0.5069, 0.7341], ["Mo", "4e", 0.1512, 0.6885, 0.1112], ["Mo", "4e", 0.3654, 0.2271, 0.9132], ["O", "4e", 0.0523, 0.1451, 0.5833], ["O", "4e", 0.1092, 0.6229, 0.2546], ["O", "4e", 0.1526, 0.6113, 0.5987], ["O", "4e", 0.1937, 0.1368, 0.9342], ["O", "4e", 0.2596, 0.1099, 0.2874], ["O", "4e", 0.3566, 0.6085, 0.1261], ["O", "4e", 0.4534, 0.7137, 0.888], ["O", "4e", 0.4779, 0.105, 0.8595]], "relaxed_in": "r²SCAN+U (U = 3 eV on Cu and 2.7 eV on Mo)", "starting_structure": "a calculated one from the Open Quantum Materials Database"}, "values": {"magnetic_order": "antiferromagnetic", "kind_of_order_is_decided_in_this_method": true, "net_moment_μB_per_formula_unit": 0.0, "site_moments_μB": {"Cu1": [0.73, -0.73], "Cu2": [0.72, -0.72], "O2": [0.05, -0.05], "O3": [0.11, -0.11], "O4": [0.04, -0.04], "O5": [0.09, -0.09], "O6": [0.05, -0.05], "O8": [0.04, -0.04]}, "list_of_orders": [{"order": "spins opposed in all of the Cu1–Cu2 pairs at 2.96 Å, all of the Cu1–Cu1 pairs at 3.25 Å and all of the Cu2–Cu2 pairs at 4.88 Å", "energy_meV_per_magnetic_atom": -0.6}, {"order": "the ground state's order (spins opposed in none of the Cu1–Cu2 pairs at 2.96 Å, none of the Cu1–Cu1 pairs at 3.25 Å and all of the Cu2–Cu2 pairs at 4.88 Å)", "energy_meV_per_magnetic_atom": -0.5}, {"order": "spins opposed in all of the Cu1–Cu2 pairs at 2.96 Å, none of the Cu1–Cu1 pairs at 3.25 Å and all of the Cu2–Cu2 pairs at 4.88 Å", "energy_meV_per_magnetic_atom": -0.5}, {"order": "parallel spins", "energy_meV_per_magnetic_atom": 0}]}, "ground_state": {"method": "r²SCAN+U", "program": "dft", "energy_above_hull_meV_per_atom": 7}, "notes_on_the_results": {"notes": ["By their coarse meshes of k-points, the list's energies can be several meV off.", "The lowest orders that were compared lie within 1 meV per magnetic atom of each other, so in this method the crystal would order only below about 10 K, if at all, unless other pairs of spins couple more strongly.", "The crystal lies 7 meV per atom above another structure of this formula, a measured one (COD 1535336) in space group P-1.", "Spins are parallel out to 4.58 Å, and opposed in all of the Cu2–Cu2 pairs at 4.88 Å and in none of the Cu1–Cu2 pairs at 5.00 Å. The spins form alternating (010) layers, 4.7 Å apart.", "No state is clearly lower than this one, of those found from 55 collinear starts. The list's distances and energies, per Cu, are from rougher runs with fewer k-points, on the structure relaxed from parallel spins. With the full k-points, and relaxed only where that promised a gain, this state lies 0.5 meV per Cu below parallel spins. Relaxing this order promised next to no gain, so its structure is the one to which the parallel start relaxed. The list leaves out further states, from −0.5 up.", "The electrons with a U may settle in several states, and this is the lowest that a search found in this cell."]}}